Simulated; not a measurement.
{"formula": "HgCdTe2", "space_group": "P-4m2", "property": "core-level shift in X-ray photoemission", "of": {"line": "Te 3d", "reference": "NiTe₂, in space group 164"}, "method": {"name": "r²SCAN without spin–orbit coupling, with a core electron taken out of one atom in a supercell of 32 atoms, and the valence electrons relaxed (ΔSCF). Our own script subtracts the reference crystal's result", "program": "VASP 6.6.1, with our DFT code and pydefect 0.10.1 for a charged supercell's images", "known_error": "In our tests on 31 lines of mostly covalent crystals with a gap and no oxygen or halogen, it missed the measured shifts by 0.3 eV on average, usually too high, and by about 0.9 in diamond, AlN and ZnS, while in ionic oxides most shifts were about 1 eV too high."}, "notes": ["The hole leaves the supercell charged. The screening part includes a correction of +0.19 eV for its periodic images, with the electrons' permittivity of 10.6 to 10.8 that our DFT code gives in r²SCAN.", "Counted from the valence band's top, as the known error's measurements of such crystals are too, a shift tells as much of that top as of the atom's charge. Counted from the Fermi level, as most spectra are, the line would lie higher by up to that top's real distance from the conduction band. The top is r²SCAN's, whose error differs between kinds of state, so a small shift between two crystals with unlike tops may be the functional's.", "If the valence band's top is mainly of the p states of Te, spin–orbit coupling would raise it, and the shift with it, by tenths of an eV.", "A positive shift is a higher binding energy than the reference's. The initial-state part is from the level's depth in the ground state, and the screening part is positive where the hole is screened less well than in the reference. Satellites, vibrations and surfaces are left out.", "The level's depth is from the crystal's own cell, and the screening part from two runs of the supercell with the same settings, with the hole and without. There the hole's atom is a species of its own, and the others may have softer PAW files.", "The reference was calculated at its measured structure.", "The remaining notes are on the crystal's structure and ground state.", "The ground state's two gaps alone don't show whether spin–orbit coupling has inverted the bands.", "With spin–orbit coupling a gap in r²SCAN+rVV10 is usually too narrow, unless the bands are inverted, so it needn't be nearer the real one than the gap without."], "caution": "The crystal's structure or ground state is in some doubt; see the notes after the results.", "structure": {"cell": {"a": 4.615, "c": 6.511}, "sites": [["Hg", "1a", 0, 0, 0], ["Cd", "1c", 0.5, 0.5, 0.5], ["Te", "2g", 0, 0.5, 0.2511]], "relaxed_in": "r²SCAN+rVV10", "starting_structure": "an ordered model of a disordered alloy, made by putting other elements into a structure from the Materials Project or the Crystallography Open Database and relaxing it with the learned potential PET-OMat"}, "values": {"binding_energy_from_the_valence_band_top_eV": 572.18, "binding_energy_shift_eV": -0.44, "initial_state_part_eV": -1.11, "screening_part_eV": 0.67, "counted_from": "the valence band's top", "reference_counted_from": "the Fermi level"}, "ground_state": {"method": "r²SCAN+rVV10", "program": "our DFT code", "energy_above_hull_meV_per_atom": 5, "magnetic_order": "none"}, "notes_on_the_results": {"notes": ["The remaining notes are on the crystal's structure and ground state.", "In r²SCAN+rVV10, a gap as narrow as this crystal's is often half the real one, or less."]}, "run_times": {"this_property": ["Our DFT code, r²SCAN DFPT permittivity and Born charges with their ground state (4 atoms, 256 k-points, 1,372-point k-mesh for the density and further k-points of its own for the field's response): 79 s on 4 vCPUs (AMD EPYC).", "pydefect, image-charge correction: 2 s on 4 vCPUs (AMD EPYC).", "Its runs, timed or not, include those on its reference."]}}